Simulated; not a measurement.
{"formula": "Sc3Ru2Ge", "space_group": "P4/mmm", "property": "plasma frequency and Fermi velocity", "method": {"name": "r²SCAN", "program": "The DFT code and BoltzTraP2 26.3.1", "known_error": "In our tests on 28 metals, its plasma frequencies missed the measured ones by 13% in the median and were mostly too high, most of all in the magnets Fe and FeSn, at 1.7 and 2.6 times the measured."}, "notes": ["BoltzTraP2 interpolated the bands from 480 irreducible k-points. The sums over the Fermi surface are at 300 K, without spin–orbit coupling. The plasma frequency is Drude's, unscreened. All electrons are taken to have one mean free path λ, which isn't calculated. Correlations that make electrons heavier are left out."], "structure": {"cell": {"a": 3.301, "c": 9.339}, "sites": [["Sc", "1a", 0, 0, 0], ["Sc", "2g", 0, 0, 0.3238], ["Ru", "2h", 0.5, 0.5, 0.1705], ["Ge", "1d", 0.5, 0.5, 0.5]], "relaxed_in": "r²SCAN", "starting_structure": "a calculated one from the Alexandria database"}, "values": {"plasma_frequency_eV": 4.78, "rms_fermi_velocity_1e5_m_per_s": 6.46, "resistivity_times_mean_free_path_1e-16_ohm_m2": 14.6, "lowest_plasma_frequency_eV": 3.13, "highest_plasma_frequency_eV": 5.43, "resistivity_times_mean_free_path_along_best_axis_1e-16_ohm_m2": 11.5, "resistivity_times_mean_free_path_along_worst_axis_1e-16_ohm_m2": 32.1}, "ground_state": {"method": "r²SCAN", "program": "dft", "energy_above_hull_meV_per_atom": 23, "magnetic_order": "none"}, "notes_on_the_results": {"notes": ["The plasma frequency is 5.43 eV in the ab plane and 3.13 along c, with a root mean square of 4.78. On their own k-mesh, these sums have 0.36 states per eV and atom at the Fermi level.", "The resistivity times λ is 11.5 × 10⁻¹⁶ Ω m² in the ab plane and 32.1 along c, with a harmonic mean of 14.6."]}, "run_times": {"this_property": ["r²SCAN single point with band energies, 4 runs (6 atoms, 432 k-points): from 11 s (bands at 84 k-points) to 22 s (bands at 320 k-points) on 4 vCPUs, summing to 65 s.", "r²SCAN single point with band energies (6 atoms, 432 k-points, bands at 480 k-points): 7 s on 16 vCPUs (AMD EPYC).", "BoltzTraP2, band interpolation and Boltzmann transport, 3 runs (6 atoms, 5 bands): from 8 s (84 irreducible k-points) to 12 s (192 irreducible k-points) on 4 vCPUs, summing to 31 s.", "Together these used 8.3 vCPU-minutes."]}}